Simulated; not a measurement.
{"formula": "SrPdNpS3", "space_group": "P2_1/m", "property": "Bader charges", "method": {"name": "r²SCAN, with Bader's analysis of the density", "program": "our DFT code", "known_error": "In our tests on over 100 crystals, our DFT code's and VASP's mean charges of an element differed by 0.01 e in the median, and by about 0.3 e at most, in perchlorates, where our DFT code's match a calculation with all the electrons."}, "notes": ["Sites are numbered by element in the order of the structure's list, and are given only where an element's atoms differ by 0.05 e or more.", "A Bader charge is not an oxidation state: in a salt it's usually smaller, and in an alloy it also counts how the atoms share the space.", "Our own script averages the atoms' charges, and gives any maximum of the density on a bond between two like atoms of a non-metal or metalloid to those atoms.", "Electrons between the atoms, as in an electride, count as an atom's unless the density has a maximum there.", "The values leave out spin–orbit coupling.", "The remaining notes are on the crystal's structure and ground state.", "A partly filled 5f shell has several states in r²SCAN, and a calculation can end in one that is up to 0.1 eV per atom above the lowest, with another gap and another ranking of the magnetic orders. In our tests, r²SCAN's volumes for metals with moments on uranium, plutonium or americium ran from 6% too small to 15% too large.", "The ground state's moments on neptunium are the spins alone, without the orbital moments that spin–orbit coupling brings. The real moments on neptunium, and their order, may be quite different, and in many such metals they vanish.", "DFT can miss strong correlation in the 5f bands of neptunium, so the real states at the Fermi level may be quite different.", "r²SCAN can give a metal moments that are too large, or that the real one lacks, and can choose the wrong order."], "caution": "The crystal's structure or ground state is in some doubt; see the notes after the results.", "values": {"mean_charges_e": {"Sr": 1.54, "Pd": -0.04, "Np": 1.92, "S": -1.14}, "charges_of_unlike_sites_e": {"S1": -1.27, "S2": -1.28, "S3": -0.87}, "mean_basin_volumes_Å3": {"Sr": 18.9, "Pd": 18.6, "Np": 19.5, "S": 28.2}}, "structure": {"cell": {"a": 8.273, "b": 4.003, "c": 8.928, "beta": 106.84}, "sites": [["Sr", "2e", 0.2023, 0.25, 0.2287], ["Pd", "2e", 0.1088, 0.25, 0.5415], ["Np", "2e", 0.6892, 0.25, 0.1767], ["S", "2e", 0.0944, 0.25, 0.8596], ["S", "2e", 0.5599, 0.25, 0.8504], ["S", "2e", 0.7448, 0.25, 0.4865]], "relaxed_in": "r²SCAN", "starting_structure": "a calculated one from the Alexandria database"}, "ground_state": {"method": "r²SCAN", "program": "our DFT code", "energy_above_hull_meV_per_atom": 68, "magnetic_order": "ferromagnetic", "kind_of_order_is_decided_in_this_method": false}, "notes_on_the_results": {"notes": ["The remaining notes are on the crystal's structure and ground state.", "The magnetic order is undecided, since the states that were compared may fill their orbitals differently.", "Spin–orbit coupling takes the ground state's density of states at the Fermi level from 0.34 to 0.18 per eV per atom."]}, "run_times": {"this_property": ["Our DFT code, r²SCAN single point with Bader charges (12 atoms, 336 k-points, spin-polarised): 9.0 min on 16 vCPUs (Intel Xeon)."]}}